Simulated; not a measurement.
{"formula": "Sr4MnAs4", "space_group": "P4_2/nmc", "property": "orbital make-up of the electronic states", "method": {"name": "r²SCAN+rVV10, with Löwdin's projections of the states", "program": "our DFT code", "known_error": "In our tests on 61 crystals, our DFT code and VASP agreed within 0.05 eV on a centre and 1 point on a share nine times in ten, but another choice of orbitals often changes a share by 10 to 60% of itself, and typically moves a centre by 0.1 eV, or by 0.3 for an early metal's d and 0.7 for a metal's p."}, "notes": ["Our DFT code projects the states on free atoms' orbitals, made orthogonal by Löwdin's method, and our own script averages over energy, so counts and shares are approximate.", "A shell's centre is the mean energy of the middle 80% of its filled states, over all its element's atoms, and its marks are the means around their 10% and 90% points. Its count includes its share of the bonds, so a formally empty shell has one too.", "Energies are from the Fermi level, and states are counted down to −12 eV, or −17 for As 4s and As 4p. A shell may have gaps between its marks, so its centre is a mean and needn't be a level. Weight in a distant band can pull a mark far out, and the centre too.", "Densities of states are of both spins, and are converged to about 5%, except beside narrow peaks and in dips. Those at the Fermi level are averaged over about 0.1 eV, so beside a steep edge they take in its tail.", "The rest of the states lies in shells that aren't named, such as most elements' outer s, or in no orbital, as between the atoms. Most metals' empty p shells aren't projected on, so their neighbours' counts and shares take in part of that weight.", "The empty d shell of Sr is projected on for the shares, and not for the counts.", "The d shell of Sr is wide enough to take in part of the neighbours' states, so its weight at the Fermi level can be too high.", "The remaining notes are on the crystal's structure and ground state.", "r²SCAN+rVV10 can give a metal moments that are too large, or that the real one lacks, and can choose the wrong order."], "structure": {"origin_choice": 2, "cell": {"a": 8.961, "c": 6.482}, "sites": [["Sr", "8g", 0.25, 0.0205, 0.5663], ["Mn", "2a", 0.75, 0.25, 0.75], ["As", "8g", 0.25, 0.5215, 0.0522]], "relaxed_in": "r²SCAN+rVV10", "starting_structure": "a calculated one from the Alexandria database"}, "values": {"filled_shells": {"Mn 3d": {"electrons_per_atom": 5.6, "centre_eV": -2.84, "lower_mark_eV": -3.5, "upper_mark_eV": -0.9}, "As 4s": {"electrons_per_atom": 1.8, "centre_eV": -9.78, "lower_mark_eV": -10.3, "upper_mark_eV": -8.8}, "As 4p": {"electrons_per_atom": 4.6, "centre_eV": -1.55, "lower_mark_eV": -3.1, "upper_mark_eV": -0.5}}, "states_at_the_fermi_level_per_eV_per_atom": 0.25, "mean_states_per_eV_per_atom_in_ranges_from_the_fermi_level": {"−1.5 to 0 eV": 0.81, "−0.3 to 0 eV": 0.34, "0 to 0.3 eV": 0.25, "0 to 1.5 eV": 0.19}, "shares_at_the_fermi_level_percent": {"As 4p": 55, "Sr 4d": 24, "Mn 3d": 14, "As 4s": 2, "the rest": 5}, "states_at_the_fermi_level_per_eV_per_atom_of_its_element": {"Sr 4d": 0.13, "Mn 3d": 0.32, "As 4s": 0.011, "As 4p": 0.31}}, "ground_state": {"method": "r²SCAN+rVV10", "program": "our DFT code", "energy_above_hull_meV_per_atom": 79, "magnetic_order": "ferromagnetic"}, "notes_on_the_results": {"notes": ["Within 1.5 eV of the Fermi level the density of states, per eV and atom and averaged over about 0.1 eV, is highest (1.43) at −0.80 eV. It stays above half of that from −1.08 to −0.38 eV. Within 1.5 eV of the Fermi level it is lowest (0.012) at +1.10 eV."]}, "run_times": {"this_property": ["Our DFT code, r²SCAN+rVV10 single point with density of states, 2 runs (18 atoms, 96 k-points, 640-point k-mesh for the density of states, spin-polarised): 2.4 to 2.8 min each on 16 vCPUs (AMD EPYC).", "Of these, the runs added for the analysis of the shells (methods run: r²SCAN+rVV10) used 38 vCPU-minutes.", "Of these, the runs added for the analysis of the Fermi level (methods run: r²SCAN+rVV10) used 44 vCPU-minutes.", "A calculation may also rest on runs that weren't added for it."]}}